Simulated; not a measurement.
{"film": "amorphous In–Ga–Zn oxide (In:Ga:Zn = 1:3:6)", "defect": "one added H", "method": "Plane-wave PAW DFT in VASP 6.6.1, with the potentials In_d, Ga_d_GW, Zn, O and H, at 450 eV, in a periodic amorphous cell of about 72 metal atoms, made self-consistent at the one k-point (¼, ¼, ¼). Each run begins with a rough one in PBEsol, which in a charged cell gives a BRMIX warning, as it starts from neutral atoms. Every run is a single point at a structure that r²SCAN relaxed in our DFT code, in a cell that a learned potential had quenched. A defect's structure is a minimum from a search about one site. It needn't be the lowest there, nor its charge the stable one. The cell has one defect for about 100 O, and a uniform background cancels any charge. Its O are matched to the perfect film's by the least movement, which also names any vacant site, and a distance from the defect is from the nearest of that site and its H. r²SCAN and LAK are meta-GGAs, and HSE06 is a screened hybrid. A shift is a core electron's binding energy, as XPS sees it, less its element's mean in the perfect cell. An initial-state shift has no hole, and is that of the depth of r²SCAN's 1s level, for the metals too. A shift with the hole comes from the cost in total energy of taking an electron from one atom's O 1s, In 3d, Ga 2p or Zn 2p shell and out of the cell, while the valence electrons relax, without spin, and the atoms and the other core electrons are held. That cost less the 1s level's depth is set against its mean over eight O, or two atoms of that metal, drawn at random from the perfect cell, and the difference is added to the initial-state shift. A defect's cell is aligned with the perfect one on the levels of the half of the atoms that lie furthest from the defect. The atoms described are any hydroxyl's O, the nearest metal to any H on metal and, where electrons are trapped, the nearby metal or pair of metals whose spheres gain most s electrons in r²SCAN. Beside an H, those must also match the metals that hold the electrons in our DFT code. If that leaves no O or no metal, the most changed one is added, which is that within 4 Å whose 1s level the defect moves most, up or down. In, Ga and Zn count as bonded to O within 2.65, 2.35 and 2.5 Å, and to H within 2.45, 2.2 and 2.25, and H to O within 1.3.", "film's_making": "The film is modelled by 8 cubic, periodic and stoichiometric cells of 154 atoms, with no surface and no hydrogen of their own. A learned potential cooled each from a melt, at 10 K/ps from 1,900 to 700 K, at no pressure. r²SCAN relaxed the cells to zero pressure, though a cube keeps a shear stress of about 1 GPa, and aged them: it put a vacancy (neutral, and +2) or a proton at each O, or a hydride beside each metal atom, relaxed, undid that and relaxed again, and kept any form that was over 0.04 eV lower with no O–O or metal–metal bond. A wider search can still find lower ones. A sputtered or ALD film isn't made so, and its structure may differ.", "known_errors": "An initial-state shift can have the wrong sign beside a defect: in our first 450 or so defects, r²SCAN's hole added 0.4 to 1.0 eV at a hydroxyl, and took 0.3 to 1.0 eV from a metal with trapped electrons, 0.2 ± 0.1 from a hydride's metal and 0.1 ± 0.2 from an O beside a vacancy. Beside a charged defect that was alone, with no free carriers, the shifts would be roughly 0.2 eV higher for each positive charge and lower for each negative one, which can be 100% of them, and that isn't added. The few drawn atoms leave the zero of the shifts with a hole unsure by about 0.04 eV, or 8% of a shift of 0.5 eV. In five defects' cells, a cutoff of 600 eV or four k-points moved r²SCAN's shifts by at most 0.01 eV, or 2% of their mean size. Between gases, such shifts were within about 5% of those of PySCF with all electrons, though each metal had only two or three gases. No larger cell was tried, and no second code has repeated a film.", "lab_check": "Against hydroxyls' measured O 1s shifts in eight crystalline hydroxides and oxyhydroxides, r²SCAN's were 14% (0.16 eV) off on average, mostly too small, which passes our bar of 25%. LAK's and HSE06's were 12% off. In amorphous InGaZnO₄, ZnGa₂O₄ and ZnAl₂O₄, seven separations of O 1s from a metal's line, less the same in that metal's own oxide, were 92% (0.23 eV) off in r²SCAN, which misses that bar, though the sources themselves scatter by 0.1 to 0.3 eV. The shifts of metal–metal bonds in GaSe and InSe had the right sign and were 33% too small, but are too few for a test. No shift at a vacancy or a hydride was checked.", "series": "XPS shifts: added H atoms in amorphous In–Ga–Zn oxide (In:Ga:Zn = 1:3:6)", "cell": {"name": "cell 2, site 80", "atoms_with_no_defect": "In7 Ga21 Zn42 O84", "side_Å": 12.38, "film's_density_g/cm³": 5.44}, "charge": "−1", "hydrogen_is": "a hydroxyl", "atoms_within_4_Å_of_the_defect_or_described_below,_by_their_numbers_in_this_cell,_xyz_in_Å": "H 154: 0.00 0.00 0.00; O 77: 0.13 0.90 -0.34; O 137: -0.35 -1.61 0.84; Zn 56: 1.78 1.42 0.59; Zn 44: 0.14 0.72 -2.29; Zn 37: 1.57 -1.73 1.08; O 115: -1.46 -0.88 -2.02; O 80: 1.81 -0.02 1.94; Zn 33: -0.91 -2.33 -0.92; In 2: -1.46 -0.33 2.26; Zn 68: -2.57 0.30 -0.92; O 95: -3.05 -0.50 0.78; O 133: 1.54 -0.48 -2.93; O 102: 2.77 -1.97 -0.45; O 70: -1.09 1.83 2.92; O 87: 3.34 1.27 -0.60; O 142: -2.93 2.13 -0.70; Zn 35: 3.25 -0.29 -1.75; O 148: -1.22 1.73 -3.20; Ga 12: -0.82 -3.48 1.65; O 121: 0.39 -3.45 -1.88", "about_this_form": ["In r²SCAN this form's highest filled level lies over the conduction edge or within 0.3 eV of it, so in a larger cell the band may take its electrons.", "Its H is bonded as at charge +1, and metals nearby trap the two further electrons. Except in Ga-rich films with no In, such forms nearly always lie over their site's form at +1 in HSE06, even with the Fermi level at the conduction edge."], "atoms": [{"line": "O 1s of atom 77", "is": "a hydroxyl's O", "neighbours_(and_how_many_O_each_metal_has)": "Zn at 1.96 Å (4 O), Zn at 1.96 Å (5 O); H at 0.974 Å", "from_the_defect_Å": 0.97, "in_the_perfect_film": "Zn at 1.92 Å (4 O), Zn at 1.94 Å (5 O), In at 2.08 Å (5 O)", "moved_from_there_Å": 0.21, "initial-state_shift_in_r²SCAN_eV": 0.18, "of_which_the_change_from_the_perfect_film_eV": 0.86, "shift_with_the_hole_eV": {"r²SCAN": 0.77, "LAK": 0.9, "HSE06": 0.73}}, {"line": "In 3d of atom 2", "is": "a metal with a share of the trapped electrons", "neighbours": "O at 2.18, 2.22, 2.28 and 2.28 Å; nearest metal Zn at 2.94 Å", "from_the_defect_Å": 2.71, "in_the_perfect_film": "O at 2.08, 2.10, 2.11, 2.14 and 2.63 Å; nearest metal Zn at 3.01 Å", "moved_from_there_Å": 1.11, "s_electrons_gained_in_r²SCAN": 0.16, "initial-state_shift_in_r²SCAN_eV": 0.4, "of_which_the_change_from_the_perfect_film_eV": 0.12, "shift_with_the_hole_eV": {"r²SCAN": -0.74, "LAK": -0.76, "HSE06": -0.96}}], "other_atoms_within_4_Å": {"columns": "the atom (and its neighbours), its distance from the defect in Å, its initial-state shift in r²SCAN, and the change in that from the perfect film, in eV", "rows": ["O 137 (InGaZn2) 1.85 0.00 -0.01", "Zn 56 (4 O) 2.35 -0.34 0.03", "Zn 44 (5 O) 2.40 -0.52 0.06", "Zn 37 (4 O) 2.57 0.17 -0.06", "O 115 (GaZn3) 2.64 0.17 0.02", "O 80 (GaZn2, was InGaZn2) 2.65 -0.27 -0.30", "Zn 33 (4 O) 2.66 0.13 0.13", "Zn 68 (4 O) 2.74 -0.04 -0.10", "O 95 (In2Zn2) 3.18 -0.21 -0.14", "O 133 (GaZn3) 3.34 -0.05 0.03", "O 102 (InGaZn2) 3.43 0.51 -0.01", "O 70 (InZn3) 3.62 0.03 -0.44", "O 87 (Zn4) 3.62 -0.06 -0.02", "O 142 (GaZn2) 3.69 -0.42 0.00", "Zn 35 (5 O) 3.70 -0.07 0.02", "O 148 (GaZn2) 3.83 -0.31 0.04", "Ga 12 (5 O) 3.94 0.70 0.19", "O 121 (GaZn3) 3.94 0.29 0.00"]}, "initial-state_shifts_in_r²SCAN_of_the_cell's_83_O_other_than_a_hydroxyl's": {"mean_change_from_the_perfect_film_of_the_11_within_4_Å_eV": -0.07, "greatest_eV": {"here": 0.77, "at_the_same_sites_in_the_perfect_film": 0.78}, "number_over_+0.8_eV": {"here": 0, "at_the_same_sites_in_the_perfect_film": 0}}, "rough_addition_to_the_shifts_beside_the_defect_if_it_were_alone,_with_no_background_or_free_carriers,_as_a_point_charge_in_the_film's_calculated_static_permittivity_eV": -0.23, "mean_seconds_for_one_hole_on_16_vCPUs,_with_the_last_two_starting_from_r²SCAN's_orbitals": {"the start in PBEsol": 189, "r²SCAN": 304, "LAK": 468, "HSE06": 2518}, "run_times": ["r²SCAN ground state, with core levels and field gradients, in VASP, 2 runs (154 to 155 atoms): 331 to 357 s each on 16 vCPUs (Intel Xeon).", "single points with a core hole in r²SCAN, then LAK, then HSE06, in VASP, 2 runs (155 atoms): 3,230 to 3,732 s each on 16 vCPUs (AMD EPYC, Intel Xeon).", "LAK ground state, with core levels and field gradients, in VASP (155 atoms): 538 s on 16 vCPUs (Intel Xeon).", "HSE06 ground state, with core levels and field gradients, in VASP (155 atoms): 2,449 s on 16 vCPUs (AMD EPYC)."]}